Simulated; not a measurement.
{"title": "A matched pair for the selective deposition of C-doped Si: SiH₃Me, with no inhibitor, on bare Si and on SiOCH", "precursor": "SiH₃Me [methylsilane]", "series": ["Selective deposition: each precursor, with no inhibitor, on two surfaces. The first is bare Si(100), with buckled dimers (p(2×2)), and the second is methylated amorphous SiO₂ (a model of SiOCH), with 2.8 Si–CH₃ and 1.4 OH per nm²", "Selective deposition: SiH₃Me [methylsilane], with no inhibitor, on two surfaces. The first is bare Si(100), with buckled dimers (p(2×2)), and the second is each member in turn"], "method": "Plane-wave PAW DFT, on periodic slabs. Learned potentials quenched any glass and proposed the poses and paths, and r²SCAN+rVV10 refined the lowest, so it gives the structures, bond lengths and charges. The other functionals' energies are single points on those structures, with hybrids only where the slab has a gap. A lower pose or path may exist, and only a few sorts of first reaction were searched.", "known_errors": "Such calculations failed our test of whether they predict a measured selectivity. A kinetic rule, which we fixed beforehand, turned their energies into a call of growth on one surface, on the other, or with no selectivity. It was right for 22 of 50 published cases (44%), where always saying “no selectivity” is right for 25. Of the 25 selective cases it got 6 and had 3 backwards, and it called 9 of the other 25 selective. Where all the functionals agreed it was right for 19 of 38. On 24 further cases it got 11, as does that same guess. This tests the slabs, the energies and that rule together, and says nothing of any one energy's accuracy. The simpler comparisons of rates that are given here weren't tested themselves, and neither they nor the methods' agreement should be read as a forecast of whether or where a film grows. Each surface is one small, ideal patch, which is taken to stay as it is. A rate is that of the most reactive site that was found, however scarce, so a face with few such sites can seem as reactive as one with many. Steps, grain boundaries, dirt, later reactions, the precursor's decomposition in the gas and the growth of nuclei are left out, so a ratio of first steps' rates isn't a film's selectivity. This method's transition states missed our check against measurements: r²SCAN+rVV10 put 18 of 19, mostly of small molecules on silicon and metals, lower against the gas than experiments do, and was off by 0.38 eV on average (76% of their mean size, or 3.7 decades in a rate at 250 °C), and rev-vdW-DF2 by 0.30 eV (59%). A second check judged r²SCAN+rVV10's mean errors by pass marks that we fixed beforehand. Its measurements are mostly of small molecules, and its desorptions mostly of weakly bound ones, near 200 K. The 55 free-energy barriers to desorption from metals were 22% off, mostly too high, which passes, but is no better than guessing one value for all (rev-vdW-DF2 was 30% off, mostly too low, and misses). Without Au and Ag r²SCAN+rVV10's error is 32%, which would miss. The 31 on bare oxides and graphite were 18% off, which passes (rev-vdW-DF2 was 29% off, and misses). The 20 prefactors of desorption were 1.5 decades off, mostly too high, which only just passes, but is no better than guessing one value for all. The 16 free-energy barriers to a first reaction on metals were 26% off, mostly too low, which misses (rev-vdW-DF2 was 26% off, mostly too low, and misses). The 14 free-energy barriers to a layer's decomposition on metals were 51% off, mostly too high, which misses, and is no better than guessing one value for all (rev-vdW-DF2 was 50% off, and misses). The worst was four times too high, in a perfect layer that left its fragments no free site, and 3 more layers gave no value. The 10 chances that a precursor reacts at a collision were 4.2 decades off, too high in 8, which misses, and is no better than guessing one value for all (rev-vdW-DF2 was 4.0 decades off, too high in 8, and misses). About half of those references are our estimates from the dose that saturates a face, whereas the calculation is for its best site. The 12 chances that H₂ or CH₄ reacts at a collision with a metal were 1.6 decades off, too high in 12, which passes (rev-vdW-DF2 was 1.0 decades off, too high in 10, and passes). The 43 full layers' densities were 27% off, which misses. On metals the outcome was right for 42 of 43 molecules that react on heating, and 18 of 27 that leave whole, which misses. Another 5 of its slowest cases hadn't ended. No rate was checked for a precursor of Mo, Ru or Hf, on a native oxide, or for any precursor on a layer. The SiOCH slab may not be in its lowest form. ", "definitions": "Energies are electronic ones, in eV, with no zero-point term. A binding energy, a top and a reaction energy count from the surface and the molecule apart, and are negative where they lie lower. A reaction's top is its highest saddle, or what stands in for one, and its products may lie higher still. Its barrier is that top above the whole molecule's bound state, as it's given. No barrier was searched between that state and the gas or a path's start, so the desorption barrier is taken as the binding's size. A reaction's values are those of the site where its path was followed, and its product may lie lower at another. A table of the fastest reaction's rates takes each method's own fastest at each temperature. A star marks what is bound to the surface, and ·H a molecule or ligand that has taken up a hydrogen.", "rates": {"about": "Rates are by transition-state theory, from each named method's energies on r²SCAN+rVV10's structures, with a value for each temperature. The spread is the range of the methods' logarithms. rev-vdW-DF2 and optB88-vdW are close kin, so their agreement shows little. Gases are ideal, with their translation, rigid rotation, symmetry number and spin. Calculated vibrations are r²SCAN+rVV10's harmonic ones, of the whole molecule and of the surface's light atoms that it engages. A small imaginary one counts as real, and any under 50 cm⁻¹ is raised to that. Every site is taken to cover 0.2 nm², to match the calculated one, to ignore its neighbours and to trap each molecule that strikes it while it's empty. Desorption follows from that by detailed balance. “At once” marks a constant over kT/h, about 10¹³ s⁻¹, where this theory fails and no spread is given. A reaction's rate is how fast an unreacted site is converted for good, if that were its only reaction. A product can fall back until its by-product leaves, or until a further step uses it up, which is assumed to take a second. Only the time that a site spends unreacted is counted, so a rate can exceed that step's. The rate includes the wait for a molecule, so it can't exceed the collisions, and methods that all reach that limit may still differ on the barrier. Tunnelling, other conformers and a weakly bound molecule's free gliding are left out, so the spread isn't the whole error. These are single steps on an ideal face, and not rates of growth.", "celsius": [400, 500, 600], "pressures_Pa": {"precursor": 10}}, "surfaces": {"bare Si": {"is": "bare Si(100), with buckled dimers (p(2×2))", "note": "The p(2×2) buckling stands in for the real face's closely related c(4×2).", "slab's_band_edges_from_the_vacuum_eV": {"r²SCAN+rVV10": {"highest_filled": -5.35, "lowest_empty": -4.9}, "HSE06-D3(BJ)": {"highest_filled": -5.51, "lowest_empty": -4.7}}}, "SiOCH": {"is": "methylated amorphous SiO₂ (a model of SiOCH), with 2.8 Si–CH₃ and 1.4 OH per nm²", "note": "This is one patch of 1.5 nm² of one glass, whose sites differ from each other and from other patches'. It has strained small rings, and hollows about 5 Å deep. Its methyls are all on top, where a real low-k film also has them inside, and often pores.", "slab's_band_edges_from_the_vacuum_eV": {"r²SCAN+rVV10": {"highest_filled": -7.73, "lowest_empty": -1.43}, "HSE06-D3(BJ)": {"highest_filled": -8.57, "lowest_empty": -1.24}}}}, "precursor_on_the_clean_surfaces": {"SiOCH": {"cell": "1.45 nm², 109 atoms before the gas, 1×1 k-points and 540 eV", "whole_molecule": {"held_by": "1 dihydrogen bond between its H and the face's H", "shortest_distances_Å": {"its H to the face's H": 1.93}, "bader_charge_of_the_bound_molecule_e": 0.02, "binding_energy_eV": {"r²SCAN+rVV10": -0.4, "rev-vdW-DF2": -0.42, "optB88-vdW": -0.57, "HSE06-D3(BJ)": -0.52, "ωB97M-V": -0.44, "spread": "0.17 eV (42%)"}, "vibrations": "calculated", "desorption": {"log10_prefactor_per_second_at_500_C": 14.6, "log10_rate_constant_per_second": {"r²SCAN+rVV10": [12.8, 13.0, 13.2], "rev-vdW-DF2": [12.7, 12.9, 13.1], "optB88-vdW": [11.5, 11.9, 12.2], "HSE06-D3(BJ)": [11.9, 12.2, 12.5], "ωB97M-V": [12.5, 12.8, 13.0], "spread": [1.3, 1.1, 1.0]}}}, "fastest_reaction_by_r²SCAN+rVV10_at_500_C": {"equation": "O–H* + SiH₃Me → O–SiH₂Me* + H₂", "sort": "exchange of its H with the face's O–H", "lengths_at_its_top_Å": {"O–H, parting": 1.1, "Si–H, parting": 1.7, "H–H, forming": 1.18, "Si–O, forming": 1.93}, "barrier_eV": {"r²SCAN+rVV10": 1.6, "rev-vdW-DF2": 1.63, "optB88-vdW": 1.69, "HSE06-D3(BJ)": 1.69, "ωB97M-V": 1.74, "spread": "0.14 eV (9%)"}, "top_eV": {"r²SCAN+rVV10": 1.2, "rev-vdW-DF2": 1.22, "optB88-vdW": 1.12, "HSE06-D3(BJ)": 1.17, "ωB97M-V": 1.3, "spread": "0.18 eV (15%)"}, "reaction_energy_with_the_by_product_in_the_gas_eV": {"r²SCAN+rVV10": -1.17, "rev-vdW-DF2": -1.11, "optB88-vdW": -1.27, "HSE06-D3(BJ)": -1.15, "ωB97M-V": -1.18, "spread": "0.16 eV (14%)"}, "desorption_barrier_of_the_by_product_eV": {"r²SCAN+rVV10": 0.04, "rev-vdW-DF2": 0.05, "optB88-vdW": 0.07, "HSE06-D3(BJ)": 0.07, "ωB97M-V": 0.06, "spread": "0.03 eV"}, "vibrations": "calculated", "log10_prefactor_per_second_at_500_C": 11.3}, "log10_rate_of_the_fastest_reaction_per_site_per_second": {"r²SCAN+rVV10": [-8.1, -7.0, -6.1], "rev-vdW-DF2": [-8.3, -7.1, -6.2], "optB88-vdW": [-7.6, -6.5, -5.6], "HSE06-D3(BJ)": [-8.0, -6.8, -5.9], "ωB97M-V": [-8.9, -7.7, -6.7], "spread": [1.3, 1.2, 1.1]}}}, "comparison": {"about": "These are calculated steps on ideal slabs, and no forecast of whether or where a film grows, even where the methods agree. A rule that we built on such steps called 22 of 50 published cases of selective deposition rightly (44%), where always saying “no selectivity” gets 25. What follows comes from the same states as the rates above. The precursor's uptake is how often an empty site gains it for at least a second. Where the bound molecule stays that long, every collision is assumed to count, less any that a calculated saddle before that state turns back. Otherwise it's the collisions times the chance of its likeliest reaction that leaves its central atom there. It has a range where a product can fall back or carry that atom off, or where the whole molecule, if it ignored its neighbours, would fill most sites but leaves within a second, as the further step that uses that state up takes a second or no time. Where r²SCAN+rVV10 has a by-product leave within that second, its calculated exit is the further step, and gives no range.", "log10_of_the_precursor's_uptake_on_bare Si_over_that_on_SiOCH": {"r²SCAN+rVV10": [11.1, 9.6, "7.5 to 8.6"], "rev-vdW-DF2": [10.3, 8.6, "6.4 to 8.0"], "optB88-vdW": [9.7, 8.3, "6.4 to 7.5"], "HSE06-D3(BJ)": [11.5, 9.9, "7.9 to 8.9"], "spread": [1.8, 1.6, 1.5]}, "at_500_C": "By r²SCAN+rVV10, on bare Si the precursor is taken up by reacting (SiH₃Me → SiH₂Me* + H*), at about 10^3 s⁻¹. On bare Si a reaction whose path wasn't found could be faster. On SiOCH the precursor is taken up by reacting (O–H* + SiH₃Me → O–SiH₂Me* + H₂), at about 10^-7 s⁻¹. Its calculated uptake is at least tenfold faster on bare Si by all 4 methods."}, "run_times": {"about": "Measured hours of all the calculations that this pair draws on, most of which other records share. A card is a GPU.", "programs": ["dft", "dft", "PET-MAD-S 1.6.0", "simple-dftd3 1.7"], "r²SCAN+rVV10": {"core_hours": 85.41}, "rev-vdW-DF2": {"core_hours": 5.21}, "optB88-vdW": {"core_hours": 4.22}, "HSE06-D3(BJ)": {"core_hours": 17.57}, "ωB97M-V": {"core_hours": 19.72, "card_hours": 0.01}, "searches, and other runs": {"core_hours": 37.85, "card_hours": 0.05}}}